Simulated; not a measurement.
{"subject": "Segregation of Ge to the coincidence interface of Cu(111) with Ta-terminated trigonal Ta2N(0001)", "series": ["Guests at the coincidence interface of Cu(111) with Ta-terminated trigonal Ta2N(0001), in which the guest changes", "Ge at the interfaces of Cu (fcc), in which the other material or the faces that meet changes"], "method": "Plane-wave PAW r²SCAN, at a cutoff of 510 eV, with no spin–orbit coupling, zero-point energy or entropy. The periodic cell has 145 sites and one guest for every 0.72 nm² of the interface, 9.1 Å from its images. Its size is fixed, and its second interface, whose atoms are held, is 14.7 Å away across the Cu. The learned potential PET-MAD proposed forms at the interface from 25 starts. r²SCAN relaxed 6 of those forms, mostly the likeliest to be lowest. The perfect crystal, in a cell of 108 sites, was searched likewise. The starts had the guest both on sites and in holes, and an atom that it replaces goes to the perfect crystal. A guest beside a vacancy wasn't tried, and a large one may lie lower there. Nor was it tried on the sites of the Ta2N or inside that, where it may lie lower. Relaxations ran to 0.015 eV/Å, looser than the program's default, on 6 k-points with a Gaussian smearing of 0.25 eV. Each energy is a single point on 34 k-points, at a smearing of 0.15 eV, with a search for lower electronic states, extrapolated to no smearing. In those the program solves a few k-points and interpolates to the rest, which isn't its default, and the search's trials take a coarser mesh. The other cells' meshes are about as dense. The other methods are such single points on r²SCAN's lowest structures, scaled to their own volume of Cu: PBEsol (480 eV, lengths × 0.9964) and RPBE (480 eV, lengths × 1.0269). Neighbours are an element's atoms up to 1.25 times as far as its nearest. A segregation energy is a form's energy less that of the guest's lowest form in the perfect crystal, so a negative one means that the interface binds it. Whether the guest would dissolve or precipitate isn't tested.", "known_errors": "In our tests on 6 cases at interfaces, twice the area moved the lowest segregation energy by 0.04 eV on average (8% of the mean size, and at most 0.11 eV), and the change in the work of separation by 0.07 eV on average (8% of the mean size, and at most 0.18 eV). Harder searches on other potentials found a form over 0.05 eV lower, in the bulk or at the interface, in none of 20 random cases, and on the faces in 4 of 20. None of those tests had a compound wire or SiO2. ", "lab_check": "Too few measurements could be compared to pass or fail our segregation energies at interfaces. Against the only one, a loosely measured enthalpy at Al's interface with Al₂O₃, r²SCAN bound the guest too weakly, by 57% of the measured size.", "clean_interface": {"method": "r²SCAN", "surface_cells_of_wire_and_partner": [13, 9], "angle_between_their_shortest_lattice_vectors_deg": 13.9, "wire_strain_percent": 0, "partner_principal_strains_percent": [-1.2, -1.2], "wire_thickness_A": 14.7, "partner_thickness_A": 9.8, "wire_atoms_in_a_full_layer": 13, "wire_atoms_added_at_the_interface": 0, "wires_outer_layers": [{"atoms": 13, "spacing_from_the_partners_first_layer_A": 2.23}], "pairs_across_the_interface": {"Cu-N": {"shortest_A": 3.5}, "Cu-Ta": {"shortest_A": 2.48, "within_3.62_A": {"pairs_per_nm2": 51.4, "mean_A": 2.85}}}, "work_of_separation_J_m2": 3.96, "work_of_parting_one_layer_within_the_wire_J_m2": 2.92, "found_by": "learned potentials' searches over translations and the number of the wire's atoms, with the lowest forms relaxed in r²SCAN. The orientation and termination were chosen, and the interface was kept sharp."}, "in_the_perfect_crystal": [{"form": "in place of Cu", "r²SCAN": {"site_without_the_guest": {"neighbours": "12 Cu at a mean 2.53 Å", "Voronoi_volume_A3": 11.4}, "guest_to_neighbours_A": {"Cu": [2.55, 2.55, 2.55, 2.55, 2.55, 2.55, 2.55, 2.55, 2.55, 2.55, 2.55, 2.55]}, "guest_Voronoi_volume_A3": 11.8, "largest_move_of_the_host_A": 0.03, "guest_Bader_charge_e": -0.04}}], "at_the_interface": [{"form": "in place of Cu, 1.0 Å from the plane", "such_places_per_nm2": 4.17, "r²SCAN": {"site_without_the_guest": {"neighbours": "8 Cu at a mean 2.52 Å and 3 Ta at a mean 2.79 Å", "Voronoi_volume_A3": 12.6}, "guest_to_neighbours_A": {"Cu": [2.4, 2.49, 2.49, 2.54, 2.55, 2.56, 2.57, 2.68], "Ta": [2.7, 2.79, 2.99]}, "guest_Voronoi_volume_A3": 12.8, "largest_move_of_the_host_A": 0.06, "guest_Bader_charge_e": -0.35, "segregation_energy_eV": -0.33}}, {"form": "in place of Cu, 1.1 Å from the plane", "such_places_per_nm2": 4.17, "r²SCAN": {"site_without_the_guest": {"neighbours": "9 Cu at a mean 2.57 Å and 2 Ta at a mean 2.71 Å", "Voronoi_volume_A3": 12.6}, "guest_to_neighbours_A": {"Cu": [2.4, 2.44, 2.44, 2.49, 2.5, 2.57, 2.74, 2.75], "Ta": [2.59, 2.84, 3.16]}, "guest_Voronoi_volume_A3": 12.8, "largest_move_of_the_host_A": 0.12, "guest_Bader_charge_e": -0.32, "segregation_energy_eV": -0.29}}, {"form": "in place of Cu, 1.1 Å from the plane", "such_places_per_nm2": 4.17, "r²SCAN": {"site_without_the_guest": {"neighbours": "8 Cu at a mean 2.52 Å and 3 Ta at a mean 2.82 Å", "Voronoi_volume_A3": 12.5}, "guest_to_neighbours_A": {"Cu": [2.38, 2.47, 2.5, 2.52, 2.53, 2.56, 2.59, 2.72], "Ta": [2.7, 2.81, 2.99]}, "guest_Voronoi_volume_A3": 12.8, "largest_move_of_the_host_A": 0.07, "guest_Bader_charge_e": -0.33, "segregation_energy_eV": -0.26}}, {"form": "in place of Cu, 1.1 Å from the plane (the roomiest site)", "such_places_per_nm2": 4.17, "r²SCAN": {"site_without_the_guest": {"neighbours": "9 Cu at a mean 2.56 Å and 2 Ta at a mean 2.74 Å", "Voronoi_volume_A3": 12.6}, "guest_to_neighbours_A": {"Cu": [2.42, 2.44, 2.46, 2.52, 2.53, 2.53, 2.55, 2.86], "Ta": [2.62, 2.85, 3.23]}, "guest_Voronoi_volume_A3": 12.9, "largest_move_of_the_host_A": 0.09, "guest_Bader_charge_e": -0.29, "segregation_energy_eV": -0.24}}, {"form": "in place of Cu, 1.5 Å from the plane (the tightest site)", "such_places_per_nm2": 1.39, "r²SCAN": {"site_without_the_guest": {"neighbours": "9 Cu at a mean 2.44 Å and 1 Ta at a mean 2.48 Å", "Voronoi_volume_A3": 11.2}, "guest_to_neighbours_A": {"Cu": [2.36, 2.36, 2.36, 2.5, 2.5, 2.5, 2.52, 2.52, 2.52], "Ta": [2.52]}, "guest_Voronoi_volume_A3": 11.4, "largest_move_of_the_host_A": 0.04, "guest_Bader_charge_e": -0.16, "segregation_energy_eV": -0.22}}, {"form": "in place of Cu, 3.1 Å from the plane", "such_places_per_nm2": 1.39, "r²SCAN": {"site_without_the_guest": {"neighbours": "12 Cu at a mean 2.55 Å", "Voronoi_volume_A3": 11.8}, "guest_to_neighbours_A": {"Cu": [2.55, 2.55, 2.55, 2.57, 2.57, 2.57, 2.57, 2.58, 2.58, 2.6, 2.6, 2.6]}, "guest_Voronoi_volume_A3": 12.1, "largest_move_of_the_host_A": 0.05, "guest_Bader_charge_e": -0.07, "segregation_energy_eV": -0.1}}], "lowest_form": {"segregation_energy_eV": {"r²SCAN": -0.33, "PBEsol": -0.28, "RPBE": -0.27}, "agreement": "The methods agree on the sign. In r²SCAN, PBEsol and RPBE the interface binds the guest. They span 0.06 eV, or 18% of the largest."}, "cohesion": {"method": "The cell is parted between its two materials by 13 Å of vacuum, with a dipole correction, and relaxed. The change in the work of separation is the guest's energy on the faces less that in its lowest form at the interface (Rice and Wang's measure), so a positive one strengthens it and a negative one embrittles it. This is ideal brittle parting, with no plasticity, and it matters only as far as the guest gathers there. r²SCAN relaxed 3 of the potential's forms on the faces. The two materials stay joined at the cell's second interface.", "lab_check": "This sort missed its lab check, of the sign of a guest's effect on adhesion. With the guest in the lowest form that counted on either face, r²SCAN (in some cases r²SCAN+rVV10) had the right sign in 12 of 13 cases where it lowers a measured adhesion, and in 6 of 11 where it raises one (3 of 11 before we found values on oxides' faces unsound, and stopped counting them). With the guest kept on the wire's face those were 9 of 13 and 9 of 11. Most of the measurements are loose, and a bare face can be far more reactive than a real one.", "doubts": ["Some of these results are doubtful; see the notes after them."], "with_the_guest_on_the_face_of_the_wire": {"form": "in place of Cu, 0.2 Å beyond the outermost plane of the face of Cu", "r²SCAN": {"site_without_the_guest": {"neighbours": "9 Cu at a mean 2.52 Å"}, "guest_to_neighbours_A": {"Cu": [2.53, 2.53, 2.53, 2.54, 2.54, 2.54, 2.69, 2.69, 2.7]}, "largest_move_of_the_host_A": 0.03, "guest_Bader_charge_e": -0.1, "change_in_work_function_eV": -0.02, "segregation_energy_eV": -0.82}, "change_in_work_of_separation_eV_per_guest": {"r²SCAN": -0.49, "PBEsol": -0.47, "RPBE": -0.34}, "at_this_coverage": {"r²SCAN": {"J_m2": -0.11, "percent_of_the_clean_work": -2.8}}, "agreement": "The methods agree on the sign. In r²SCAN, PBEsol and RPBE it lowers the work of this parting, which isn't the easiest. They span 0.15 eV, or 31% of the largest."}, "with_the_guest_on_the_face_of_the_other_material": {"form": "added, 2.0 Å beyond the outermost plane of the face of Ta2N", "r²SCAN": {"guest_to_neighbours_A": {"Ta": [2.65, 2.65, 2.66]}, "largest_move_of_the_host_A": 0.04, "guest_Bader_charge_e": -0.76, "change_in_work_function_eV": 0.13, "segregation_energy_eV": -0.98}, "change_in_work_of_separation_eV_per_guest": {"r²SCAN": -0.65, "PBEsol": -0.63}, "at_this_coverage": {"r²SCAN": {"J_m2": -0.14, "percent_of_the_clean_work": -3.7}}}, "notes_on_the_results": {"doubts": ["The clean Cu parts more easily within itself, so this isn't where the joint would break, and its own atoms may also gain by staying on the other face."]}}, "structure": {"about": "The lowest form at the interface, relaxed in r²SCAN, in Å, from the guest outwards. The interface is normal to z.", "cell": [[8.849, 2.19, 0.0], [-6.321, 6.569, 0.0], [0.0, 0.0, 24.458]], "atoms": "Ge 0.00 0.00 0.00; Cu -1.46 -1.90 0.00; Cu -1.51 1.97 -0.02; Cu -0.05 -1.36 -2.09; Cu 2.52 0.29 0.04; Cu 1.58 -2.00 -0.03; Cu 1.17 0.88 -2.10; Cu 1.00 2.37 0.04; Cu -1.39 0.79 -2.15; Ta 1.18 0.91 2.25; Ta -1.73 0.19 2.19; Ta 0.31 -2.00 2.20; Cu -3.06 0.03 -0.05; N -0.09 -0.31 3.54; Cu 2.54 -1.30 -2.15; Cu -2.66 -1.35 -2.15; Cu -0.15 3.05 -2.09; Cu -0.01 -3.84 -0.07; Ta -0.91 3.11 2.21; Ta 3.26 -1.26 2.20; Cu -1.38 -3.48 -2.15; Cu 1.17 -3.48 -2.27; Cu 3.70 0.93 -2.08; Cu 1.17 -0.58 -4.18; Ta -2.61 -2.74 2.24; Cu -1.35 -0.60 -4.20; N 0.75 2.61 3.53; Cu 2.35 3.13 -2.14; Cu -0.09 1.60 -4.18; N -2.21 1.88 3.48; Cu -3.91 2.31 -0.39; N 2.86 0.42 3.53; Cu -2.59 3.03 -2.25; Cu -3.93 0.84 -2.27; Cu 3.98 -2.33 -0.05; N -3.02 -1.03 3.50; N 2.02 -2.52 3.48; N -0.92 -3.24 3.50; Cu 4.87 -0.01 0.01; Ta -3.88 2.37 2.10; Ta -0.51 1.40 4.79; Cu -0.11 -2.77 -4.23; Cu 2.43 1.61 -4.18; Ta 1.60 -0.80 4.79; Ta -1.35 -1.53 4.79; Cu -2.61 1.59 -4.24; Ta -4.72 -0.59 2.20; Cu -5.44 0.45 -0.03; Cu 4.99 -1.32 -2.14; Cu 2.44 -2.75 -4.25; Cu 3.71 -0.56 -4.21; Cu -2.63 -2.78 -4.22; Cu 1.15 3.79 -4.21; Cu -3.89 -0.60 -4.24; Ta 2.45 2.13 4.79; Ta -3.46 0.67 4.76; Ta 0.76 -3.72 4.76; Cu -0.09 0.16 -6.28; N -5.13 1.15 3.47; N 4.95 -1.77 3.49; Ta 4.55 -0.07 4.78; Cu 6.38 -2.02 0.02; Cu 1.17 -2.03 -6.28; Cu 2.43 0.15 -6.28; Ta 3.70 -2.99 4.77; Cu -1.36 -2.03 -6.28; Cu 1.18 2.33 -6.28; Cu -2.61 0.15 -6.28; Cu -1.35 2.34 -6.28; Cu -5.17 1.60 -4.25; Cu 4.97 -2.76 -4.23; Ta 1.18 0.90 7.13; Ta -6.84 1.60 2.19; Ta -1.77 0.16 7.14; Ta 0.34 -2.03 7.13; Cu 3.70 -2.03 -6.28; Cu -3.88 2.34 -6.27; Ta -0.93 3.09 7.13; Ta 3.29 -1.30 7.14; Cu 4.96 0.15 -6.28; Ta -2.61 -2.75 7.16; Cu -5.16 0.14 -6.28; N -0.08 -0.33 8.39; Cu -0.07 -1.30 -8.34; Ta -3.87 2.35 7.13; Ta 6.66 -2.25 4.79; Cu -1.35 0.89 -8.36; Cu 1.18 0.89 -8.39; Ta -4.71 -0.57 7.13; Cu -2.62 -1.29 -8.31; Cu 2.44 -1.30 -8.36; N 0.76 2.60 8.39; N -2.19 1.86 8.40; N 2.87 0.41 8.39; Cu -0.09 3.06 -8.35; N 2.03 -2.51 8.40; N -3.04 -1.07 8.44; N -0.94 -3.22 8.44; Cu 6.23 -2.04 -6.28; Cu 1.19 -3.49 -8.33; Cu -1.34 -3.50 -8.31; Cu 3.69 0.90 -8.35; Cu -3.89 0.90 -8.33; Cu 2.44 3.08 -8.36; Cu -2.63 3.06 -8.33; Cu -6.41 2.34 -6.28; Cu 4.95 -1.31 -8.31; Ta -0.49 1.38 9.70; Ta 1.60 -0.80 9.70; N -5.15 1.14 8.40; Ta -1.34 -1.48 9.75; N 5.00 -1.78 8.44; Ta -6.82 1.63 7.14; Ta 2.44 2.10 9.70; Ta -3.46 0.66 9.69; Ta 0.77 -3.72 9.69; Cu -1.31 -0.62 -10.40; Cu 1.23 -0.58 -10.48; Cu -0.12 1.58 -10.48; Cu -0.04 -2.81 -10.35; Ta 4.50 -0.10 9.75; Ta 3.71 -3.01 9.69; Cu 2.43 1.68 -10.47; Cu -2.63 1.62 -10.44; Cu -2.61 -2.76 -10.27; Cu -3.86 -0.50 -10.35; Cu 3.73 -0.51 -10.40; Cu 2.46 -2.76 -10.44; Cu 1.12 3.80 -10.40; Cu -5.14 1.64 -10.44; Cu 4.91 -2.77 -10.35; Cu 0.03 0.00 11.88; Ta 6.71 -2.30 9.75; Cu 0.98 2.34 11.88; Cu 2.53 0.35 11.88; Cu 1.15 -2.17 11.92; Cu -2.37 0.15 11.96; Cu -1.46 2.46 11.92; Cu -1.29 -2.26 12.13; Cu 3.60 -1.81 11.96; Cu -3.87 2.36 11.88; Cu -4.99 0.21 11.92; Cu 5.15 0.33 12.13; Cu 6.01 -1.95 12.13; Cu -6.53 2.15 11.96"}, "run_times": ["relaxations with the learned potential PET-MAD, which propose the guest's sites, 3 runs (108 to 145 atoms): 172 to 318 s each on 16 vCPUs (AMD EPYC).", "r²SCAN relaxation, 4 runs (108 to 109 atoms): 93 to 763 s each on 8 vCPUs (AMD EPYC, Intel Xeon).", "r²SCAN single point, with a search for lower electronic states, in the DFT code, 2 runs (108 to 145 atoms): 36 to 105 s each on one H200.", "r²SCAN single point, with a search for lower electronic states, in the DFT code, 8 runs (108 to 145 atoms): 731 to 1,679 s each on 16 vCPUs (AMD EPYC, Intel Xeon).", "PBEsol stresses of the perfect crystal, for its lattice, in the DFT code (1 atoms): 4 s on 16 vCPUs (AMD EPYC).", "PBEsol single point, with a search for lower electronic states, in the DFT code, 3 runs (108 to 145 atoms): 356 to 1,556 s each on 16 vCPUs (AMD EPYC, Intel Xeon).", "PBEsol single point, with a search for lower electronic states, in the DFT code, 2 runs (108 to 145 atoms): 22 to 41 s each on one H200.", "RPBE stresses of the perfect crystal, for its lattice, in the DFT code (1 atoms): 5 s on 16 vCPUs (AMD EPYC).", "RPBE single point, with a search for lower electronic states, in the DFT code, 3 runs (108 to 145 atoms): 373 to 1,609 s each on 16 vCPUs (AMD EPYC, Intel Xeon).", "RPBE single point, with a search for lower electronic states, in the DFT code, 3 runs (108 to 146 atoms): 30 to 77 s each on one H100.", "r²SCAN relaxation, in which at least one calculation stopped for want of memory: 472 s on 8 vCPUs (AMD EPYC).", "r²SCAN relaxation, 2 runs (145 atoms): 14 to 30 s each on one H200.", "r²SCAN relaxation, 11 runs (145 to 146 atoms): 327 to 3,640 s each on 16 vCPUs (AMD EPYC, AMD EPYC 9755, Intel Xeon, Intel Xeon 6975P-C).", "r²SCAN single point, with a search for lower electronic states, in the DFT code, 2 runs (145 to 146 atoms): 85 to 116 s each on one H100.", "PBEsol single point, with a search for lower electronic states, in the DFT code, 2 runs (145 to 146 atoms): 42 to 51 s each on one H100.", "RPBE single point, with a search for lower electronic states, in the DFT code (145 atoms): 56 s on one H200."]}